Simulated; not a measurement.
{"step": "the N vacancy + H₂ → 2 H on its cations, in a cell of charge +1", "site": "a vacancy of N", "place": "3.9 Å into the GaN from interface 1, the Ga face, (0001), of GaN under Si₃N₄", "stack": "Si₃N₄ on the polar faces of GaN", "series": ["the reactions of one N vacancy (at N104, a vacancy of N) in a stack of Si₃N₄ on the polar faces of GaN, by the reagent", "the step the N vacancy + H₂ → 2 H on its cations, in a cell of charge +1, at the N vacancy of GaN in a stack of Si₃N₄ on the polar faces of GaN, by its depth at interface 1, the Ga face, (0001), of GaN under Si₃N₄", "the N vacancy + H₂ → 2 H on its cations, in a cell of charge +1, at the vacancy that N104 leaves in a stack of Si₃N₄ on the polar faces of Al₀.₂₅Ga₀.₇₅N, and in stacks of the same bonding, by the channel's share of Al"], "model": "The clean cell has 292 atoms and is 11.5 × 11.5 Å in the plane. It repeats 12 Å of GaN and 11 Å of amorphous Si₃N₄, with no vacuum. In the plane the GaN has r²SCAN's lattice constant (a = 3.184 Å). The film is one small network of about 3.0 g/cm³, which stands in for the glass. 10% of its atoms are H, which its band edges and permittivity leave out. Interface 1 has 13 Ga–N bonds to the film. Interface 2 has seven N–Si bonds to the film, with three threefold N atoms left unbonded to it. Both faces' bonding was chosen by counting electrons, to fill every bond and to offset the crystal's polarisation. In r²SCAN the highest filled level, which lies mostly on N in the film, is 0.4 eV over the channel's valence edge. The cell has one twofold N atom, five fourfold N atoms and one fivefold Si atom. The cell is one of 48 networks that were annealed by switching bonds under a model of springs, with 21 H atoms on chosen sorts of site. The learned potential PET-MAD relaxed the lowest, and r²SCAN chose among eight for a low energy, a clean gap, a small field in the channel and a usual density. The cell was aged until 47 anneals and pushes with PET-MAD proposed nothing that r²SCAN put 0.01 eV lower. r²SCAN then relaxed its atoms and its period. A real interface has many local structures, and this is only one.", "method": "Plane-wave PAW DFT in our DFT code, with waves that fade out about a cutoff of 510 eV and end at 561, the one k-point (¼, ¼, ¼) and 0.01 eV of Gaussian smearing. A model of springs sketched routes for this step, with its possible partners and the sides from which they meet. A learned potential followed those, and proposed 3 routes. The meta-GGA r²SCAN took a single point at each one's top, and relaxed the ends of each, with all atoms free in a fixed lattice. It ran a climbing-image nudged elastic band of five inner images on 3 of them, and the one with about the lowest top is given, with a preference for the named bonds and for low ends. The screened hybrid HSE06 then relaxed that route's ends and band again. The values in the double range-separated hybrid HISS are single points on HSE06's structures. A charge's periodic images are removed by this study's own solution of Komsa and Pasquarello's model for layered dielectrics. A band edge is the bulk's in the same functional, lined up by the potential in its layer. Every functional's start, top and end were solved with a search for lower electronic states. This is one step at one site of one model, and another mechanism can be lower. The energies have no vibrations, tunnelling or temperature.", "known_errors": "Against 10 measured activation energies of H₂'s reaction with dangling bonds and of the H's loss, with zero-point terms, HSE06 was 0.35 eV off on average (16% of their size). That missed our marks, but beat predicting no change between like cases. The others' mean misses were: HISS 0.36 eV (17%), r²SCAN 0.39 eV (18%). At the Si and Ge of a channel, its barriers counted from H₂ in the gas were on average 0.33 eV too low (21%), and its energies to free an H atom 0.48 eV too high (18%). Some of the measured barriers count from H₂ dissolved in the oxide, which could move that first error by 0.1 eV (6%) either way. Those are all in Si, SiGe, SiC or SiO₂, and no other material's, passivant's or step's energy was checked. In 162 cases drawn at random, a wider search from another seed found a top over 0.1 eV lower in r²SCAN for 11, by up to 1.05 eV (65% of its barrier). In 124 cases, VASP's r²SCAN barrier on the same structures differed by 0.01 eV on average (0.9%).", "conventions": "The reaction energy is the end's less the start's. Each is this route's own local minimum, with the reactants or the products side by side, and their lowest form can lie well under it. Atoms keep their numbers in the clean stack, but for added ones and the site's own H, which follow those, and z runs across the layers. Each near atom is given in one periodic image, so a bond may cross the cell's edge. An IAO charge is an atom's charge in our DFT code's intrinsic atomic orbitals. This thin cell's gap is wider than the bulk's, so it can hold a carrier on atoms that it would leave in a thick layer.", "bonds_in_HSE06": {"broken": ["H293–H294"], "formed": ["Ga89–H293", "Ga108–H293", "Ga118–H294", "Ga120–H294"]}, "barrier_eV": {"HSE06": 0.18, "HISS": 0.19, "r²SCAN": 0.12}, "reverse_barrier_eV": {"HSE06": 2.16, "HISS": 2.44, "r²SCAN": 2.15}, "reaction_energy_eV": {"HSE06": -1.98, "HISS": -2.24, "r²SCAN": -2.02}, "agreement_of_the_functionals": {"spread_of_the_barrier": "0.07 eV, or 39% of HSE06's barrier", "all_give_the_reaction_energy_one_sign": true}, "paths": {"HSE06": {"distance_along_it_angstrom": [0.0, 0.55, 1.1, 1.75, 2.29, 2.93, 3.58], "uncorrected_energy_eV": [0.0, 0.06, 0.17, -0.67, -1.31, -1.82, -1.98], "lengths_angstrom": {"Ga89–H293": [2.1, 1.9, 1.7, 1.58, 1.62, 1.69, 1.72], "Ga108–H293": [2.51, 2.49, 2.42, 2.37, 2.08, 1.76, 1.73], "Ga118–H294": [2.96, 2.65, 2.29, 1.83, 1.66, 1.77, 1.83], "Ga120–H293": [2.7, 2.59, 2.55, 2.58, 2.58, 2.68, 2.95], "Ga120–H294": [2.31, 2.28, 2.21, 2.17, 2.09, 1.74, 1.66], "H293–H294": [0.77, 0.8, 0.93, 1.56, 1.8, 1.87, 1.87]}}, "r²SCAN": {"distance_along_it_angstrom": [0.0, 0.51, 1.02, 1.62, 2.28, 2.85, 3.48], "uncorrected_energy_eV": [0.0, 0.04, 0.12, -0.53, -1.38, -1.86, -2.03], "lengths_angstrom": {"Ga89–H293": [2.08, 1.89, 1.7, 1.57, 1.62, 1.68, 1.71], "Ga108–H293": [2.51, 2.48, 2.42, 2.38, 2.02, 1.76, 1.72], "Ga118–H294": [2.92, 2.65, 2.31, 1.89, 1.67, 1.76, 1.81], "Ga120–H293": [2.68, 2.59, 2.54, 2.57, 2.57, 2.68, 2.93], "Ga120–H294": [2.3, 2.27, 2.2, 2.14, 2.01, 1.73, 1.65], "H293–H294": [0.77, 0.8, 0.91, 1.46, 1.8, 1.87, 1.87]}}}, "hydrogen's_vibrations_in_r²SCAN": {"moving_atoms_with_all_others_held": ["H293", "H294"], "harmonic_modes_per_cm": {"start": [553, 750, 779, 905, 1082, 3691], "top": ["435i", 690, 956, 1066, 1449, 1953], "end": [594, 746, 821, 1216, 1536, 1628]}, "zero_point_energy_to_add_eV": {"barrier": {"H": -0.102, "D": -0.072}, "reverse_barrier": {"H": -0.026, "D": -0.019}, "reaction_energy": {"H": -0.076, "D": -0.053}}}, "rates": {"about": "Estimates as (kT/h) exp(−barrier/kT), with any zero-point term above, and with no entropy or tunnelling. They are for atoms that already lie as at that end, so the supply of a reactant isn't in them. A barrier under 0.15 eV has none, nor has a path with no top between its ends, or an end that is held or that lies over a dip. The isotope ratio is from the harmonic partition functions of the modes above. An error of 0.1 eV is a factor of 18 at 125 °C, and of 6 at 400 °C.", "reverse at 125 °C": {"log10_per_second": {"HSE06": -14.1, "HISS": -17.6, "r²SCAN": -14.0}, "spread_in_decades": 3.6, "rate_over_that_with_D_for_every_moving_H": 1.4}, "reverse at 400 °C": {"log10_per_second": {"HSE06": -2.8, "HISS": -4.9, "r²SCAN": -2.8}, "spread_in_decades": 2.1, "rate_over_that_with_D_for_every_moving_H": 1.4}}, "electrons_in_HSE06": {"gap of GaN, eV": 3.21, "start": {"iao_charges": {"H293": 0.01, "H294": 0.04, "Ga108": 0.68, "Ga118": 0.55, "Ga89": 0.83, "Ga120": 0.75}, "localised orbitals over the valence edge of GaN": [{"eV": 0.34, "spin": "both", "filling": 1.0, "largest_shares": {"Ga118": 0.17, "H294": 0.11, "Ga108": 0.09, "H293": 0.07}}, {"eV": 3.25, "spin": "both", "filling": 0.0, "largest_shares": {"Ga120": 0.2, "H294": 0.08, "Ga118": 0.07, "Ga89": 0.06}}]}, "top": {"iao_charges": {"H293": -0.1, "H294": 0.06, "Ga108": 0.77, "Ga118": 0.57, "Ga89": 0.82, "Ga120": 0.74}, "localised orbitals over the valence edge of GaN": [{"eV": 0.73, "spin": "both", "filling": 1.0, "largest_shares": {"H294": 0.15, "H293": 0.15, "Ga118": 0.13, "N133": 0.06}}, {"eV": 3.28, "spin": "both", "filling": 0.0, "largest_shares": {"Ga120": 0.17, "H294": 0.12, "Ga118": 0.07, "Ga108": 0.05}}]}, "end": {"iao_charges": {"H293": -0.17, "H294": -0.19, "Ga108": 0.8, "Ga118": 0.83, "Ga89": 0.8, "Ga120": 0.77}, "localised orbitals over the valence edge of GaN": [{"eV": 3.58, "spin": "both", "filling": 0.0, "largest_shares": {"Ga118": 0.1, "H294": 0.07, "H293": 0.06, "Ga120": 0.06}}]}}, "ends_in_HSE06": {"start": [{"atom": "H293", "bonds_angstrom": {"H294": 0.766}}, {"atom": "H294", "bonds_angstrom": {"H293": 0.766}}, {"atom": "Ga108", "bonds_angstrom": {"N123": 1.89, "N103": 1.925, "N96": 1.94}, "bond_angles_degrees": [108.7, 109.9, 113.6]}, {"atom": "Ga118", "bonds_angstrom": {"N133": 1.929, "N102": 1.976, "N101": 1.979}, "bond_angles_degrees": [104.6, 105.5, 107.0]}, {"atom": "Ga89", "bonds_angstrom": {"N73": 1.881, "N63": 1.898, "N75": 1.9}, "bond_angles_degrees": [116.2, 116.3, 117.8]}, {"atom": "Ga120", "bonds_angstrom": {"N105": 1.915, "N97": 1.926, "N135": 1.947}, "bond_angles_degrees": [110.3, 116.2, 118.5]}], "end": [{"atom": "H293", "bonds_angstrom": {"Ga89": 1.716, "Ga108": 1.731}, "bond_angles_degrees": [143.6]}, {"atom": "H294", "bonds_angstrom": {"Ga120": 1.656, "Ga118": 1.829}, "bond_angles_degrees": [157.7]}, {"atom": "Ga108", "bonds_angstrom": {"H293": 1.731, "N96": 1.894, "N123": 1.909, "N103": 1.91}, "bond_angles_degrees": [94.8, 103.1, 110.0, 112.0, 116.4, 120.0]}, {"atom": "Ga118", "bonds_angstrom": {"H294": 1.829, "N133": 1.875, "N102": 1.894, "N101": 1.922}, "bond_angles_degrees": [86.2, 96.2, 112.0, 113.3, 114.9, 131.7]}, {"atom": "Ga89", "bonds_angstrom": {"H293": 1.716, "N63": 1.906, "N75": 1.914, "N73": 1.914}, "bond_angles_degrees": [89.1, 108.2, 109.8, 115.8, 116.0, 116.5]}, {"atom": "Ga120", "bonds_angstrom": {"H294": 1.656, "N105": 1.926, "N97": 1.934, "N135": 1.978}, "bond_angles_degrees": [93.9, 96.4, 110.2, 114.5, 119.5, 120.6]}]}, "near_atoms_in_HSE06_angstrom": {"start": {"H294": [0.64, 0.21, -0.31], "H293": [1.27, 0.36, -0.73], "Ga89": [-0.34, -0.15, -1.98], "Ga108": [1.0, -1.47, 0.97], "Ga120": [0.15, 1.87, 1.21], "Ga118": [-1.95, -0.62, 0.87], "N97": [1.86, 2.17, 0.38], "N96": [2.74, -0.93, 0.31], "N75": [0.08, 1.67, -2.35], "N63": [0.99, -1.46, -2.32], "N73": [-2.12, -0.67, -2.32], "N105": [-1.2, 2.91, 0.34], "Ga82": [1.86, 2.17, -1.63], "N103": [0.56, -3.22, 0.3], "N123": [1.0, -1.36, 2.86], "Ga81": [2.77, -0.93, -1.65], "Ga111": [3.19, 0.85, 1.0], "N102": [-3.38, 0.62, 0.29], "N101": [-2.52, -2.41, 0.26], "Ga149": [-0.33, -0.1, 3.52], "N133": [-2.05, -0.61, 2.8], "N135": [0.14, 1.77, 3.16], "Ga88": [0.55, -3.23, -1.66], "Ga119": [-2.98, 2.39, 0.97], "N66": [3.17, 0.87, -2.26], "Ga106": [2.34, 3.94, 1.07], "Ga48": [1.02, -1.43, -4.29], "Ga60": [0.1, 1.68, -4.32], "Ga148": [0.54, -3.15, 3.45], "Ga110": [4.08, -2.21, 0.97], "Ga58": [-2.11, -0.68, -4.29], "Ga114": [-0.78, 4.73, 0.97], "Ga147": [-3.41, 0.59, 3.47], "N44": [-0.32, -0.16, -4.92], "Ga116": [-5.16, 0.08, 0.91]}, "top, those over 0.1 Å from the start": {"H294": [0.0, 0.0, 0.0], "H293": [0.64, 0.19, -0.65], "Ga89": [-0.24, -0.11, -2.07]}, "end, those over 0.1 Å from the start": {"H294": [-0.79, 0.49, 1.01], "H293": [0.01, -0.69, -0.19], "Ga89": [-0.26, -0.23, -1.82], "Ga108": [1.11, -1.52, 0.86], "Ga118": [-2.25, -0.61, 0.99], "N75": [0.1, 1.6, -2.26], "N123": [0.95, -1.32, 2.75]}}, "other_routes_in_r²SCAN": ["Its top lies 0.00 eV over the given one's.", "Its top lies 0.09 eV over the given one's."], "run_times": ["r²SCAN relaxation in our DFT code (292 atoms): 60 s on 16 vCPUs (AMD EPYC).", "r²SCAN single point with a search for lower states in our DFT code, 4 runs (292 to 293 atoms): 124 to 621 s each on 16 vCPUs (AMD EPYC, Intel Xeon).", "sketches of the reaction's routes from a model of springs: 4 s on 2 vCPUs (AMD EPYC).", "searches for saddles and their ends with a learned potential, and not DFT (293 atoms): 24 s on one shared H100.", "r²SCAN single point in our DFT code, 3 runs (293 atoms): 110 to 125 s each on 16 vCPUs (AMD EPYC 9755).", "r²SCAN relaxation of a reaction's end in our DFT code, 6 runs (293 atoms): 70 to 184 s each on 16 vCPUs (AMD EPYC, AMD EPYC 9755, Intel Xeon).", "r²SCAN elastic band in our DFT code, 3 runs (293 atoms): 685 to 1,839 s each on 16 vCPUs (AMD EPYC, AMD EPYC 9755, Intel Xeon).", "HSE06 relaxation in our DFT code (292 atoms): 520 s on 16 vCPUs (AMD EPYC).", "HSE06 single point with a search for lower states in our DFT code (292 atoms): 599 s on 32 vCPUs (AMD EPYC).", "HSE06 relaxation of a reaction's end in our DFT code, 2 runs (293 atoms): 402 to 678 s each on 16 vCPUs (AMD EPYC, Intel Xeon).", "HSE06 elastic band in our DFT code (293 atoms): 4,257 s on 32 vCPUs (AMD EPYC 9755).", "HSE06 single point with a search for lower states in our DFT code, 3 runs (293 atoms): 39 to 46 s each on one H100.", "HISS single point with a search for lower states in our DFT code, 3 runs (293 atoms): 63 to 103 s each on one H100.", "HISS single point with a search for lower states in our DFT code (292 atoms): 620 s on 32 vCPUs (AMD EPYC).", "r²SCAN displacements of hydrogen in our DFT code, 3 runs (293 atoms): 356 to 975 s each on 16 vCPUs (AMD EPYC, Intel Xeon)."]}